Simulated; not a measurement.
{"series": "Knocking atoms off Ge(110), with one H on each top Ge atom, along the normal", "what_changes": "the kicked atoms", "about": "These values are gathered from the members' own records, and the series may have further members that aren't given here. A pair of members is compared in the methods that have both. The methods disagree on it if two put it in opposite orders, each by more than any stated margin, and it's otherwise too close to tell if one is within that margin. Signs are counted likewise. A percentage is null where the mean size is within the margin. Agreement between methods doesn't show that they're right.", "quantities": [{"quantity": "the least kick that takes it off, in eV", "methods_and_checks": ["Molecular dynamics in r²SCAN in VASP, on few k-points, with each threshold found to within 3%. Where surfaces are compared, each has one site, chosen for its few bonds to the host, and beside a foreign atom if any is. It needn't be the easiest site. A group's atoms all get the same velocity, and the threshold for a recoil of just one of them could be quite different. A sample was searched again in other functionals. Three thresholds in r²SCAN were checked against electron-beam damage. A threshold's largest part is the energy to free an atom, which was checked by 24 elements' cohesive energies, without zero-point or spin–orbit terms. In r²SCAN those are a mean of 0.36 eV (6%) off, and the differences between elements 0.51 eV (25%), of which 94% have the right sign. The three thresholds meet the marks that were set beforehand, but those differences miss theirs, of 20%, so a comparison between elemental solids is rough."], "members": [{"member": "GeH from atom 48, with 3 bonds to Ge", "r²SCAN": 8.6}, {"member": "H from atom 74, with 1 bond to Ge", "r²SCAN": 3.29}]}, {"quantity": "the frozen removal energy, in eV", "methods_and_checks": ["In VASP, on few k-points. The energy to take the kicked atoms far away with every atom frozen, theirs and the slab's, as single points on the r²SCAN structure. The slab and the free atoms are each neutral, and each the lowest that a few starting spins led to. The other methods start from r²SCAN's electronic states, and only rVV10 has long-range dispersion. Nothing relaxes, so it's more than a desorption energy. It can't be measured."], "members": [{"member": "GeH from atom 48, with 3 bonds to Ge", "r²SCAN": 6.09, "r²SCAN+rVV10": 6.26, "PBEsol": 6.11, "RPBE": 5.09, "HSE06": 6.17}, {"member": "H from atom 74, with 1 bond to Ge", "r²SCAN": 3.15, "r²SCAN+rVV10": 3.16, "PBEsol": 3.14, "RPBE": 2.94, "HSE06": 3.14}], "agreement": {"margin": 0.1, "all methods": {"on_each_member's_sign": {"agree": 2, "disagree": 0}, "on_each_pair's_order": {"agree": 1, "disagree": 0}}, "r²SCAN+rVV10 against r²SCAN": {"on_each_member's_sign": {"agree": 2, "disagree": 0}, "on_each_pair's_order": {"agree": 1, "disagree": 0}, "mean_difference": 0.09, "mean_absolute_difference_as_percent_of_the_mean_size": 1.9, "mean_absolute_difference_in_changes_between_members_as_percent_of_their_mean_size": 5.4}, "PBEsol against r²SCAN": {"on_each_member's_sign": {"agree": 2, "disagree": 0}, "on_each_pair's_order": {"agree": 1, "disagree": 0}, "mean_difference": 0.005, "mean_absolute_difference_as_percent_of_the_mean_size": 0.3, "mean_absolute_difference_in_changes_between_members_as_percent_of_their_mean_size": 1.0}, "RPBE against r²SCAN": {"on_each_member's_sign": {"agree": 2, "disagree": 0}, "on_each_pair's_order": {"agree": 1, "disagree": 0}, "mean_difference": -0.605, "mean_absolute_difference_as_percent_of_the_mean_size": 13.1, "mean_absolute_difference_in_changes_between_members_as_percent_of_their_mean_size": 26.9}, "HSE06 against r²SCAN": {"on_each_member's_sign": {"agree": 2, "disagree": 0}, "on_each_pair's_order": {"agree": 1, "disagree": 0}, "mean_difference": 0.035, "mean_absolute_difference_as_percent_of_the_mean_size": 1.0, "mean_absolute_difference_in_changes_between_members_as_percent_of_their_mean_size": 3.1}}}]}